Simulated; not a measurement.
{"formula": "BaCa4Co2N4", "space_group": "P4/ncc", "property": "Bader charges", "method": {"name": "r²SCAN, with Bader's analysis of the density", "program": "our DFT code", "known_error": "In our tests on over 100 crystals, our DFT code's and VASP's mean charges of an element differed by 0.01 e in the median, and by about 0.3 e at most, in perchlorates, where our DFT code's match a calculation with all the electrons."}, "notes": ["A Bader charge is not an oxidation state: in a salt it's usually smaller, and in an alloy it also counts how the atoms share the space.", "Our own script averages the atoms' charges, and gives any maximum of the density on a bond between two like atoms of a non-metal or metalloid to those atoms.", "The remaining notes are on the crystal's structure and ground state.", "r²SCAN can choose the wrong magnetic order, or give one to a crystal that really has none."], "caution": "The crystal's structure or ground state is in some doubt; see the notes after the results.", "values": {"mean_charges_e": {"Ba": 1.3, "Ca": 1.43, "Co": 0.05, "N": -1.78}, "mean_basin_volumes_Å3": {"Ba": 29.5, "Ca": 14.1, "Co": 22.3, "N": 19.7}}, "structure": {"origin_choice": 2, "cell": {"a": 8.317, "c": 12.102}, "sites": [["Ba", "4c", 0.25, 0.25, 0.156], ["Ca", "16g", 0.0844, 0.6302, 0.0944], ["Co", "8f", 0.0931, 0.9069, 0.25], ["N", "16g", 0.069, 0.6257, 0.8951]], "relaxed_in": "r²SCAN", "starting_structure": "a measured one from the Crystallography Open Database"}, "ground_state": {"method": "r²SCAN", "program": "our DFT code", "energy_above_hull_meV_per_atom": 0, "magnetic_order": "antiferromagnetic"}, "notes_on_the_results": {"notes": ["The remaining notes are on the crystal's structure and ground state.", "Without a U, the gap in r²SCAN of a compound with moments on an open d shell can be several times too narrow."]}, "run_times": {"this_property": ["Our DFT code, r²SCAN single point with Bader charges (88 atoms, 32 k-points, spin-polarised): 9.8 min on 16 vCPUs (AMD EPYC)."]}}